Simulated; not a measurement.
{"property": "how strain changes a point defect's energies", "host": "L1₂ Al3Sc", "formula": "Al3Sc", "defect": "Mo on a site of Al", "symbol": "Mo_Al", "method": "Plane-wave PAW DFT, in a supercell of 108 sites with 6×6×6 k-points, Methfessel–Paxton smearing of 0.2 eV and the defect's own symmetry, at 0 K and without vibrations, dispersion or spin–orbit coupling. It started on that site and was rattled and relaxed, and no other site was searched. PBEsol relaxed the atoms to 0.005 eV/Å without strain, and to 0.01 at each strain of the series. r²SCAN and RPBE each moved the atoms again, without strain. Each method has its own lattice and elastic constants, and its cutoff's middle is 390 eV in PBEsol, 450 eV in r²SCAN and 390 eV in RPBE. Each relaxed cell was searched for lower electronic states of that symmetry. A strained one starts from the unstrained structure and magnetic order, so another form may come lower under strain. Dipoles come from the stress less the perfect supercell's, averaged over the defect's own symmetry.", "known_error": "On about 4×4×4 k-points the main method (PBEsol, or RPBE in Fe, Co and Ni) missed 63 measured volumes of solutes and vacancies in elemental metals by just over 25% of their mean size on average, with every clear sign right, which narrowly fails a mark that was set beforehand. It was worst in iron and for both vacancies that were checked, whose contractions came out about twice the measured ones. No compound was checked. The series' departures from straight lines depend on the k-mesh, and are unsure.", "definitions": "Strain and stress are positive in tension. The conventional cell's a lies along x and its b in the plane of x and y, and tensors are listed as xx, yy, zz, yz, xz and xy. The elastic dipole is minus the formation energy's slope in the strain, with the atoms' chemical potentials fixed. The relaxation volume is that energy's slope in the pressure, where 1 Å³ is 6.24 meV/GPa. It's the crystal's change of volume at a fixed number of sites. An atom's listed neighbours are only its nearest, and may leave out bonds that are over about a tenth longer. Under biaxial strain the crystal is a film on the named plane with a free face, and under uniaxial stress a bar along the named direction with free sides, both by linear elasticity. Slopes are for the printed orientation under each equivalent plane or direction. The series takes at each sign the one that lowers the energy most, as if the defect could turn.", "notes": [], "host_crystal": {"space_group": "Pm-3m", "a_b_c_Å": {"PBEsol": [4.071, 4.071, 4.071], "r²SCAN": [4.086, 4.086, 4.086], "RPBE": [4.138, 4.138, 4.138]}, "volume_per_atom_Å3": {"PBEsol": 16.87, "r²SCAN": 17.06, "RPBE": 17.71}, "bulk_modulus_GPa": {"PBEsol": 92, "r²SCAN": 94, "RPBE": 83}, "elastic_constants_in_PBEsol_GPa": {"C11": 192, "C12": 42, "C44": 78}}, "structure_in_PBEsol": {"point_group_within_0.04_Å": "4/mmm", "in_words": "One Mo has 8 Al at 2.78 Å and 4 Sc at 2.91 Å, and lies on a site of Al, which in the perfect crystal has 12 neighbours at a mean 2.88 Å.", "nearest_atoms_Å": ["Mo 0.00 0.00 0.00", "Al 1.98 -1.95 0.00", "Al 1.98 0.00 -1.95", "Al 1.98 0.00 1.95", "Al -1.98 -1.95 0.00", "Al -1.98 0.00 -1.95", "Al 1.98 1.95 0.00", "Al -1.98 0.00 1.95", "Al -1.98 1.95 0.00", "Sc 0.00 -2.06 -2.06", "Sc 0.00 -2.06 2.06", "Sc 0.00 2.06 -2.06", "Sc 0.00 2.06 2.06"]}, "Bader_charges_and_volumes_in_PBEsol": "Mo -1.31 e and 23.3 Å³; the perfect host's Al -0.36 e and 18.4 Å³; the perfect host's Sc +1.09 e and 12.2 Å³", "elastic_dipole_eV": {"PBEsol": [4.0, -0.2, -0.2, 0.0, 0.0, 0.0], "r²SCAN": [4.9, -0.2, -0.2, 0.0, 0.0, 0.0], "RPBE": [3.9, -0.1, -0.1, 0.0, 0.0, 0.0]}, "relaxation_volume_Å3": {"PBEsol": 2.1, "r²SCAN": 2.6, "RPBE": 2.4}, "slopes_of_the_formation_energy": {"meV_per_%_of_biaxial_strain": {"(0 0 1), (0 1 0)": {"PBEsol": -39, "r²SCAN": -48, "RPBE": -39}, "(1 0 0)": {"PBEsol": 21, "r²SCAN": 24, "RPBE": 18}}, "meV_per_%_of_strain_under_uniaxial_stress": {"[1 0 0]": {"PBEsol": -41, "r²SCAN": -49, "RPBE": -40}, "[0 1 0], [0 0 1]": {"PBEsol": 9, "r²SCAN": 10, "RPBE": 8}}}, "agreement_of_the_methods": "Each of the defect's volumes and slopes has 3 methods. Of the 5 that aren't close to zero, they agree on every sign, and their range is a median 20% of the largest size.", "series_in_PBEsol": {"hydrostatic_pressure": {"volume_change_%": [-1.5, 0.0, 1.5], "pressure_GPa": [1.42, 0.0, -1.33], "defect": {"change_in_formation_energy_meV": [19, 0, -18], "mean_distance_from_Mo_to_its_8_nearest_Al_Å": [2.773, 2.782, 2.791]}}, "biaxial_strain_on_(0 0 1)_unless_another_is_named": {"strain_%": [-2.0, -1.0, 0.0, 1.0, 2.0], "stress_GPa": [-4.75, -2.26, 0.0, 2.05, 3.88], "volume_change_per_unit_strain": 1.56, "defect": {"plane": ["(1 0 0)", "(1 0 0)", null, "(0 0 1)", "(0 0 1)"], "change_in_formation_energy_meV": [-59, -26, 0, -42, -88], "mean_distance_from_Mo_to_its_8_nearest_Al_Å": [2.782, 2.782, 2.782, 2.796, 2.81]}}, "uniaxial_stress_along_[1 0 0]_unless_another_is_named": {"strain_%": [-1.0, 0.0, 1.0], "stress_GPa": [-1.79, 0.0, 1.74], "volume_change_per_unit_strain": 0.64, "defect": {"direction": ["[0 1 0]", null, "[1 0 0]"], "change_in_formation_energy_meV": [-12, 0, -43], "mean_distance_from_Mo_to_its_8_nearest_Al_Å": [2.782, 2.782, 2.794]}}}, "run_times": ["PBEsol relaxation, in the DFT code (108 atoms): 49 s on 32 vCPUs (AMD EPYC).", "PBEsol relaxation and search for lower states of the perfect supercell, in the DFT code (108 atoms): 32 s on 32 vCPUs (AMD EPYC).", "PBEsol relaxation and search for lower states, in the DFT code (108 atoms): 242 s on 32 vCPUs (AMD EPYC).", "PBEsol relaxations and searches for lower states under strain of the perfect supercell, in the DFT code, 5 runs (108 atoms): 64 to 221 s each on 32 vCPUs (AMD EPYC).", "PBEsol relaxations and searches for lower states under strain, in the DFT code, 3 runs (108 atoms): 566 to 1,900 s each on 32 vCPUs (Intel Xeon).", "r²SCAN relaxation and search for lower states of the perfect supercell, in the DFT code (108 atoms): 53 s on 32 vCPUs (AMD EPYC).", "r²SCAN relaxation and search for lower states, in the DFT code (108 atoms): 321 s on 32 vCPUs (AMD EPYC).", "RPBE relaxation and search for lower states of the perfect supercell, in the DFT code (108 atoms): 46 s on 32 vCPUs (AMD EPYC).", "RPBE relaxation and search for lower states, in the DFT code (108 atoms): 217 s on 32 vCPUs (Intel Xeon)."]}